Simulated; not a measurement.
{"formula": "LiNbO3", "space_group": "R3c", "property": "spontaneous polarisation and its reversal", "method": {"name": "r²SCAN, by the Berry phase along a path from a relaxed non-polar structure, at 0 K", "program": "The DFT code, with our own scripts for that structure, the path, the branch and the barrier", "known_error": "In our tests on 22 ferroelectric phases, the polarisation at 0 K was typically 28% from the one measured at finite temperature and usually too high, by half or more in all five with barriers under 5 meV per atom. At worst it was 6.6 times the measured one in SrBi₂Ta₂O₉ and 3.5 times in Sn₂P₂S₆, or 1.9 and 2.3 times other published values, which we took up only after seeing those misses. No measurement tests the barrier or the field."}, "notes": ["The polarisation is the change from the reference, a non-polar structure halfway to the reversed crystal, on the one branch that the Berry phase follows over 6 points of a path from there to the crystal, which are interpolated and not relaxed. It is the charge that this route carries, and one that moves other atoms, or turns whole molecules, can give another size or the opposite sign.", "The reference was relaxed with its symmetry held, and is given with its own axes, origin and order of sites.", "The shifts of the crystal's sites run from the reference to the crystal, and are measured from the mean of the O atoms.", "The reference is the top of the path. Another route could be easier.", "The ideal field comes from the path's steepest slope of the energy against the polarisation, with the whole crystal turning over at once. Real crystals switch at far lower fields, by moving the walls between domains, if they don't break down first.", "Of four far references that were found, DFT was given only the two that a learned potential, PET-OMat, chose after relaxing each itself. No value here is the potential's.", "References were sought only in the crystal's primitive cell. An antipolar order that needs a larger cell wasn't tried, and could lie far lower, even below the crystal.", "The remaining notes are on the crystal's structure and ground state.", "In a wide-gap oxide of Ti, V, Nb, Ta, Mo or W, the gap in r²SCAN is typically 0 to 15% below the measured edge of absorption, by our tests."], "caution": "Some of these results are doubtful; see the notes after them.", "structure": {"cell": {"a": 5.138, "c": 13.885}, "sites": [["Li", "6a", 0, 0, 0], ["Nb", "6a", 0, 0, 0.218], ["O", "18b", 0.0448, 0.3436, 0.281]], "relaxed_in": "r²SCAN", "starting_structure": "a calculated one from the Materials Project"}, "values": {"spontaneous_polarisation_μC_per_cm2": 83.5, "switching_barrier_upper_bound_meV_per_atom": 32.5, "polar_well_depth_upper_bound_meV_per_atom": 32.5, "ideal_switching_field_upper_bound_MV_per_cm": 9.1, "its_components_along_the_axes_μC_per_cm2": {"c": 83.5}, "quanta_between_branches_μC_per_cm2": {"c": 210}, "shifts_along_the_polarisation_Å": {"Li": 0.73, "Nb": 0.28, "O": 0.0}, "reference_band_gap_eV": 2.97, "reference_energy_above_the_crystal_meV_per_atom": 32.5, "reference_structure": {"space_group": "R-3c", "cell": {"a": 5.185, "c": 13.689}, "sites": [["Li", "6a", 0, 0, 0.25], ["Nb", "6b", 0, 0, 0], ["O", "18e", 0.3785, 0, 0.25]]}}, "measured": ["The measured spontaneous polarisation is 70 μC/cm², along c, at room temperature, on crystals (quoted by Diaz-Moreno et al., Materials, 2014).", "Measured: spontaneous polarisation 70 μC/cm² (single crystal, 298 K, approximate).", "Measured: spontaneous polarisation 71 μC/cm²."], "ground_state": {"method": "r²SCAN", "program": "dft", "energy_above_hull_meV_per_atom": 0, "magnetic_order": "none"}, "notes_on_the_results": {"notes": ["The path has a gap at every point that was calculated.", "Another reference, in space group R-3c, lies 380 meV per atom above the crystal. Its unrelaxed path's barrier is 380 meV per atom. By that route the polarisation would be 127 μC/cm² along −c, since other atoms end in other places, and so more or less charge is carried across the crystal.", "The search went on to far references, which take a large shear, or a shift of over 1.2 Å for some atom or 0.56 Å as a root mean square. Their paths' values are printed only for comparison, since a real crystal may well not switch by so long a route.", "A far one, in space group Pm-3m, lies 186 meV per atom above the crystal. Its unrelaxed path's barrier is 186 meV per atom, and it carries 83.5 μC/cm².", "A far one, in space group P4/mmm, lies 140 meV per atom above the crystal. Its unrelaxed path's barrier is 1584 meV per atom, and it carries 48.4 μC/cm².", "The remaining notes are on the crystal's structure and ground state.", "The crystal's relaxation began in space group P1 with 40 atoms in the primitive cell, and ended within 0.03 Å of the higher symmetry of space group R3c."]}, "run_times": {"this_property": ["r²SCAN relaxation, 7 runs (10 atoms): from 6 s (98 k-points, 2 steps) to 12 s (108 k-points, 6 steps) on 4 vCPUs (AMD EPYC), summing to 70 s.", "r²SCAN relaxation, 2 runs (10 atoms): 8 s (300 k-points, 2 steps) and 14 s (108 k-points, 15 steps) on 16 vCPUs (AMD EPYC).", "r²SCAN single point, 4 runs: from 7 s (10 atoms, 432 k-points) to 8 s (5 atoms, 588 k-points) on 4 vCPUs (AMD EPYC), summing to 30 s.", "r²SCAN single point with band energies, 9 runs: from 4 s (5 atoms, 128 k-points, bands at 4 k-points) to 9 s (10 atoms, 108 k-points, bands at 67 k-points) on 4 vCPUs (AMD EPYC), summing to 59 s.", "r²SCAN single point with Berry-phase polarisation, 23 runs (10 atoms): from 6 s (5×5×5 k-mesh) to 15 s (7×7×7 k-mesh) on 4 vCPUs (AMD EPYC), summing to 3.5 min.", "r²SCAN single point with Berry-phase polarisation, 18 runs (10 atoms, 7×7×7 k-mesh): 6 to 12 s each on 16 vCPUs (AMD EPYC), summing to 2.9 min.", "The learned potential PET-OMat, screening of polarisation-switching paths (10 atoms, 4 paths): 21 s on 4 vCPUs (Intel Xeon).", "Together these used 78 vCPU-minutes."]}}